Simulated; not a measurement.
{"formula": "SrIn2As2", "space_group": "P2/m", "property": "effective masses", "method": {"name": "r²SCAN+rVV10 without spin–orbit coupling or phonons, as the bare bands' conductivity masses, averaged over each edge's carriers at 300 K", "program": "The DFT code and BoltzTraP2 26.3.1", "known_error": "In our tests against HSE06 with spin–orbit coupling, r²SCAN's mean masses were 8% off for the electrons of 12 semiconductors and 13% off for the holes of nine, which were mostly too light."}, "notes": ["A carrier's mass is the harmonic mean over directions.", "The distance to the next band is the least at one k-point, among the states within 0.1 eV of the edge.", "Coordinates of k are in the reciprocal axes of the conventional cell."], "caution": "The crystal's structure or ground state is in some doubt; see the notes after the results.", "structure": {"cell": {"a": 10.087, "b": 4.235, "c": 13.097, "beta": 95.66}, "sites": [["Sr", "1a", 0, 0, 0], ["Sr", "1g", 0.5, 0, 0.5], ["Sr", "2n", 0.1917, 0.5, 0.2815], ["In", "2m", 0.1173, 0, 0.5669], ["In", "2m", 0.3911, 0, 0.0591], ["In", "2n", 0.1951, 0.5, 0.8311], ["In", "2n", 0.4115, 0.5, 0.7202], ["As", "2m", 0.0426, 0, 0.7618], ["As", "2m", 0.4226, 0, 0.2656], ["As", "2n", 0.224, 0.5, 0.0366], ["As", "2n", 0.2747, 0.5, 0.5293]], "relaxed_in": "r²SCAN+rVV10", "starting_structure": "a guess, made by putting other elements into another crystal's structure, and relaxing or resizing it with learned potentials"}, "values": {"electron_mass_mₑ": 0.14, "electron_masses_by_direction_mₑ": {"at 15° from c": 0.26, "across that direction": 0.11}, "electron_density_of_states_mass_mₑ": 0.14, "effective_density_of_conduction_states_at_300_K_per_cm3": 1.2e+18, "conduction_bottom_at": "zone-boundary point k = (0.5, 0, −0.5)", "distance_to_the_next_conduction_band_eV": 0.23, "hole_mass_mₑ": 0.49, "hole_masses_by_direction_mₑ": {"normal to the bc plane": 0.24, "along b": 0.71, "along c": 2.4}, "hole_density_of_states_mass_mₑ": 0.8, "effective_density_of_valence_states_at_300_K_per_cm3": 1.8e+19, "valence_top_at": "zone-boundary point k = (0.5, 0, −0.5)", "distance_to_the_next_valence_band_eV": 0.08}, "ground_state": {"method": "r²SCAN+rVV10", "program": "dft", "energy_above_hull_meV_per_atom": 13, "magnetic_order": "none"}, "notes_on_the_results": {"notes": ["The remaining notes are on the crystal's structure and ground state.", "The crystal lies 13 meV per atom above another structure of this formula, one from the Materials Project in space group P6_3/mmc.", "At its size, the gap in r²SCAN+rVV10 is typically 20 to 40% too narrow, by our tests, and can be under half the real one."]}, "run_times": {"this_property": ["r²SCAN+rVV10 single point with band energies, 6 runs (20 atoms, 20 k-points): from 16 s (bands at 33 k-points) to 48 s (bands at 320 k-points) on 16 vCPUs (AMD EPYC), summing to 3.7 min.", "BoltzTraP2, band interpolation and Boltzmann transport (20 atoms, 6 bands, 680 irreducible k-points): 19 s on 4 vCPUs (AMD EPYC).", "Together these used 60 vCPU-minutes."]}}